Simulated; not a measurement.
{"formula": "Cu2CdCl4", "space_group": "P-42m", "property": "band gap", "method": {"name": "HSE06, without phonons or spin–orbit coupling, but for the values that name the coupling", "program": "dft", "known_error": "In our tests on 80 compounds of Cu or Ag, HSE06 missed the measured gap by 0.35 eV on average, and was usually too narrow."}, "notes": ["The remaining notes are on the crystal's structure and ground state.", "r²SCAN binds monovalent Cu in halides too weakly against divalent Cu and the metal, by 0.3 to 0.5 eV for each Cu atom in our tests against measurement. So it makes the real CuCl, CuBr and CuI unstable, and halides with less Cu too stable."], "structure": {"cell": {"a": 5.374, "c": 5.671}, "sites": [["Cu", "2e", 0.5, 0, 0], ["Cd", "1b", 0.5, 0.5, 0.5], ["Cl", "4n", 0.2383, 0.2383, 0.2346]], "relaxed_in": "r²SCAN", "starting_structure": "a calculated one, made by putting other elements into a structure from the Materials Project or the Crystallography Open Database and relaxing it with the learned potential PET-OMat"}, "values": {"band_gap_eV": 2.47, "gap_type": "direct", "valence_top_at": "Γ", "conduction_bottom_at": "Γ", "least_direct_gap_eV": 2.47, "band_gap_with_spin_orbit_eV": 2.42}, "ground_state": {"method": "r²SCAN", "program": "dft", "energy_above_hull_meV_per_atom": 68, "band_gap_eV": 1.07, "magnetic_order": "none"}, "notes_on_the_results": {"notes": ["The gap with spin–orbit coupling is HSE06's, less the 0.05 eV that the coupling takes from the gap in r²SCAN on this structure."]}, "run_times": {"this_property": ["HSE06 single point with band energies (7 atoms, 5×5×5 k-mesh, bands at 5 k-points): 25 s on 16 vCPUs (Intel Xeon).", "r²SCAN+SOC single point with band energies (7 atoms, 54 k-points, with a search for the band edges over many further k-points): 22 s on 16 vCPUs (Intel Xeon).", "Together these used 13 vCPU-minutes.", "Of these, the runs added for a study of the band edges with spin–orbit coupling (methods run: r²SCAN+SOC) used 5.9 vCPU-minutes.", "A calculation may also rest on runs that weren't added for it."]}}